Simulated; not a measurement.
{"formula": "La5Sn2Bi2", "space_group": "Cmce", "property": "magnetic ordering temperature, exchange couplings and magnons", "method": {"name": "r²SCAN linear response, with a classical Monte Carlo", "program": "The DFT code and UppASD 6.0.2"}, "notes": ["The spins are turned slightly, with all the electrons free to relax, and the energy is mapped on E = −Σ J e·e over pairs of unit vectors, so a positive J favours parallel spins.", "The Curie–Weiss temperature is much rougher than an ordering temperature, and can have the wrong sign where couplings compete.", "A coupling's neighbours are the number of such pairs that an atom of its first site has, on average.", "An element's sites are numbered as they come in the structure.", "The values leave out spin–orbit coupling."], "caution": "Some of these results are doubtful; see the notes after them.", "values": {"curie_temperature_K": 82, "mean_field_temperature_K": 99, "curie_weiss_temperature_K": 99, "model_keeps_the_order": true, "magnon_bandwidth_meV": 77, "mean_spins_with_what_they_induce_μB": {"La1": 0.96}, "chief_couplings": [{"pair": "La1–La1", "distance_Å": 6.1, "neighbours": 4, "J_meV": 3.11}, {"pair": "La1–La1", "distance_Å": 8.6, "neighbours": 2, "J_meV": -0.42}, {"pair": "La1–La1", "distance_Å": 8.65, "neighbours": 2, "J_meV": 0.53}, {"pair": "La1–La1", "distance_Å": 9.25, "neighbours": 8, "J_meV": 1.11}, {"pair": "La1–La1", "distance_Å": 12.2, "neighbours": 4, "J_meV": 0.37}, {"pair": "La1–La1", "distance_Å": 12.66, "neighbours": 4, "J_meV": 0.28}, {"pair": "La1–La1", "distance_Å": 12.66, "neighbours": 4, "J_meV": 0.07}]}, "structure": {"cell": {"a": 16.357, "b": 8.602, "c": 8.653}, "sites": [["La", "4a", 0, 0, 0], ["La", "16g", 0.1344, 0.1725, 0.3308], ["Sn", "8f", 0, 0.1285, 0.6288], ["Bi", "8d", 0.2052, 0, 0]], "relaxed_in": "r²SCAN+rVV10", "starting_structure": "a calculated one from the Alexandria database"}, "ground_state": {"method": "r²SCAN+rVV10", "program": "dft", "energy_above_hull_meV_per_atom": 0, "magnetic_order": "ferromagnetic"}, "notes_on_the_results": {"notes": ["No d or f shell in it has a moment of over 0.25 μB, so the model takes the atoms with the largest moments for its spins. Such moments needn't act as rigid spins, so its temperatures may be far off.", "In this calculation it is a metal. The moment on La2 (0.15 μB) counts as induced, and not as a spin. Induced moments are by Hirshfeld's partitioning.", "All of one atom's couplings add up to: La1 +25.7 meV. The model fades them out between 12 and 24 Å, and each sum is of the faded ones, though the chief couplings are given whole.", "In the model this order is stable against every small turn, so no spiral, canting or other order lies lower.", "Moments this small change their size as they turn, which the model leaves out, so the temperatures may be wrong by a factor of two or more.", "The magnons are from linear spin-wave theory without anisotropy, and the stiffness D of ħω = Dq² is 639 meV Å², the geometric mean of three principal values that run from 440 to 860. That is an exchange stiffness A of 0.81 pJ/m. But the long waves depend too much on distant couplings for that to be given as a value. The higher magnons would be broadened by the electrons' spin flips. The model holds these small moments at a fixed size, so its magnons may be far off.", "The response is on a k-mesh of 162 points, with a smearing of 0.1 eV.", "A metal's distant couplings converge slowly. In our test on 142 metals of up to 16 atoms, by the force theorem, a k-mesh 1.5 times as fine, with the couplings faded out by 36 Å, changed the mean-field temperature by a median 1%. It changed those stiffnesses and magnon speeds that we would give as values by a median 3%, and one in ten by over 14%, and it reversed the order's stability against small turns in 9 of the metals.", "The remaining notes are on the crystal's structure and ground state.", "DFT often gives a metal weak moments that the real one lacks, so this one's may not be real."]}, "run_times": {"this_property": ["r²SCAN single point (18 atoms, 36 k-points, spin-polarised, light settings): 48 s on 4 vCPUs (Intel Xeon).", "r²SCAN single point with exchange couplings (18 atoms, 162 k-points, spin-polarised): 13 min on 16 vCPUs (Intel Xeon).", "UppASD, classical Heisenberg Monte Carlo temperature scan with the model's ground state and spin waves (2 spins and 182 couplings per cell, supercells of some thousands of spins): 1.9 min on 2 vCPUs (AMD EPYC).", "Together these used 3.5 vCPU-hours."]}}